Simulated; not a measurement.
{"formula": "MnB2O4", "space_group": "P2_1/c", "property": "Bader charges", "method": {"name": "r²SCAN+U (U = 1.7 eV on Mn), with Bader's analysis of the density", "program": "our DFT code", "known_error": "In our tests on over 100 crystals, our DFT code's and VASP's mean charges of an element differed by 0.01 e in the median, and by about 0.3 e at most, in perchlorates, where our DFT code's match a calculation with all the electrons."}, "notes": ["A Bader charge is not an oxidation state: in a salt it's usually smaller, and in an alloy it also counts how the atoms share the space.", "Our own script averages the atoms' charges, and gives any maximum of the density on a bond between two like atoms of a non-metal or metalloid to those atoms.", "The remaining notes are on the crystal's structure and ground state.", "In our tests on oxides of divalent Mn or Ni, the gap in r²SCAN with a U was mostly too narrow, by up to 1.8 eV.", "r²SCAN+U can choose the wrong magnetic order, or give one to a crystal that really has none."], "structure": {"cell": {"a": 7.121, "b": 7.468, "c": 8.79, "beta": 94.13}, "sites": [["Mn", "4e", 0.0003, 0.2141, 0.3754], ["Mn", "4e", 0.4705, 0.7425, 0.6426], ["B", "4e", 0.1824, 0.0679, 0.1378], ["B", "4e", 0.2055, 0.5637, 0.3684], ["B", "4e", 0.302, 0.1005, 0.6199], ["B", "4e", 0.3119, 0.5977, 0.8838], ["O", "4e", 0.0097, 0.5044, 0.3289], ["O", "4e", 0.1685, 0.2481, 0.5813], ["O", "4e", 0.2217, 0.7481, 0.3067], ["O", "4e", 0.2315, 0.559, 0.0316], ["O", "4e", 0.2603, 0.5587, 0.5309], ["O", "4e", 0.297, 0.0618, 0.2858], ["O", "4e", 0.3226, 0.0575, 0.7835], ["O", "4e", 0.4891, 0.1568, 0.5791]], "relaxed_in": "r²SCAN+U (U = 1.7 eV on Mn)", "starting_structure": "a calculated one from the Materials Project"}, "values": {"mean_charges_e": {"Mn": 1.58, "B": 2.44, "O": -1.61}, "mean_basin_volumes_Å3": {"Mn": 10.1, "B": 1.1, "O": 11.5}}, "ground_state": {"method": "r²SCAN+U", "program": "our DFT code", "energy_above_hull_meV_per_atom": 20, "magnetic_order": "antiferromagnetic"}, "run_times": {"this_property": ["Our DFT code, r²SCAN+U single point with Bader charges (56 atoms, 90 k-points, spin-polarised): 2.5 min on 16 vCPUs (AMD EPYC)."]}}